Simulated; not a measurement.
{"formula": "NbRuPtCu", "space_group": "Pmmm", "property": "Mössbauer parameters", "of": {"nucleus": "99Ru"}, "method": {"name": "r²SCAN", "program": "dft", "known_error": "In our tests its isomer shifts missed 11 measured ones by 0.06 mm/s on average, of a range of 1.9."}, "notes": ["The parameters are for atoms at rest. Velocities are for the γ ray of 89.4 keV. The coupling is eQVzz, for the excited level's tabulated quadrupole moment Q of +231 mb (Stone, IAEA, INDC(NDS)-0833, 2021).", "The isomer shift is against Ru metal, from the density at the nucleus by a straight line that is fitted to the measured shifts of 11 sites. Four of those are complex ions, which we calculated in salts of our own choice. We haven't compared this nucleus's calculated couplings with measured ones.", "Spin–orbit coupling is left out, which can move the gradients at and beside Pt. In our tests it moved some heavy elements' by next to nothing, and Bi's in Bi₂Se₃ by over half."], "structure": {"cell": {"a": 3.608, "b": 3.836, "c": 4.158}, "sites": [["Nb", "1a", 0, 0, 0], ["Ru", "1f", 0.5, 0.5, 0], ["Pt", "1d", 0.5, 0, 0.5], ["Cu", "1g", 0, 0.5, 0.5]], "relaxed_in": "r²SCAN", "starting_structure": "a calculated one from the Alexandria database"}, "values": {"sites": {"Ru": {"isomer_shift_mm_per_s": -0.22, "quadrupole_coupling_mm_per_s": -0.51, "Vzz_1e21_V_per_m2": -6.64, "asymmetry": 0.75, "Vzz_axis": "along c"}}}, "ground_state": {"method": "r²SCAN", "program": "dft", "energy_above_hull_meV_per_atom": 60, "magnetic_order": "none"}, "notes_on_the_results": {"notes": ["By Löwdin's projections, Ru's d orbitals hold 7.47 electrons, and dxy + dx²−y² − (dxz + dyz)/2 − dz² is +0.02, with z along the axis of Vzz. These counts move charge from anions to cations, so they compare only between sites with like neighbours, and to about 0.03 electron. A positive imbalance makes Vzz more positive, but uneven p orbitals, which aren't counted, often outweigh it."]}, "run_times": {"this_property": ["r²SCAN single point with electric field gradients, 2 runs (4 atoms): 13 s (6,720 k-points) and 32 s (16,720 k-points) on 16 vCPUs (AMD EPYC).", "r²SCAN single point (4 atoms, 3,432 k-points): 36 s on 4 vCPUs (AMD EPYC).", "Together these used 14 vCPU-minutes."]}}